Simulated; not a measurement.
{"material": "amorphous Fe₇₀B₂₅Co₅", "nominal_atomic_percent": {"B": 25.0, "Co": 5.0, "Fe": 70.0}, "how_its_cells_were_made": "The learned potential PET-OMat-S 1.0 cooled 4 melts of about 100 atoms (starting temperature 2500 to 2600 K) at 68 to 72 K/ps, with its pressure corrected to DFT's, to 45% of their starting temperature, and then to 300 K in a few ps. VASP, in r²SCAN at one k-point, with collinear spin from a ferromagnetic start, then relaxed each glass's atoms and volume at 0 K. So fast a quench leaves more disorder than a real glass has, and the composition may really crystallise or unmix.", "cell": "Number 3 of 4. One cell's values scatter about the glass's.", "atoms_in_the_cell": {"B": 25, "Co": 5, "Fe": 70}, "structure": {"method": "A learned potential's quench, relaxed in r²SCAN by VASP.", "cubic_cell_side_angstrom": 10.059, "positions_angstrom": {"B": [[5.43, 3.7, 1.16], [4.63, 8.61, 0.67], [0.44, 1.37, 2.54], [6.77, 3.24, 5.01], [2.3, 5.28, 5.42], [8.04, 4.44, 5.85], [8.49, 4.45, 1.71], [1.85, 8.6, 5.66], [0.14, 5.37, 8.02], [6.81, 0.87, 1.89], [1.99, 8.05, 2.35], [4.78, 1.69, 9.2], [2.45, 1.67, 4.67], [9.1, 0.74, 9.44], [8.11, 7.72, 3.85], [2.67, 6.95, 8.29], [0.58, 4.66, 3.9], [9.71, 5.42, 2.62], [5.15, 7.19, 5.29], [6.54, 1.73, 5.98], [3.99, 5.73, 8.06], [2.37, 0.64, 0.32], [7.37, 9.26, 4.2], [0.68, 8.71, 7.1], [1.71, 3.85, 0.87]], "Co": [[2.6, 8.84, 7.66], [8.42, 6.69, 9.19], [8.98, 9.31, 7.82], [4.96, 8.58, 6.91], [3.27, 0.2, 5.87]], "Fe": [[7.66, 1.52, 7.95], [8.71, 8.82, 0.09], [3.64, 4.35, 1.89], [8.6, 2.39, 5.81], [0.63, 7.26, 8.65], [4.33, 4.77, 6.01], [2.51, 5.53, 9.86], [8.59, 6.39, 6.91], [8.22, 6.59, 1.91], [9.98, 8.02, 3.03], [5.3, 3.49, 3.5], [0.35, 7.29, 0.89], [0.84, 0.55, 6.09], [4.5, 2.31, 5.67], [8.39, 3.84, 3.75], [9.18, 0.49, 3.91], [7.87, 9.08, 2.24], [2.68, 1.4, 8.16], [6.85, 0.48, 9.96], [0.78, 9.72, 1.46], [5.38, 0.83, 7.48], [7.16, 2.88, 1.74], [7.29, 4.96, 0.12], [4.11, 1.03, 3.61], [0.14, 4.36, 5.99], [5.53, 9.42, 2.33], [1.65, 6.94, 4.18], [1.58, 9.87, 3.82], [0.79, 1.91, 0.29], [6.08, 5.4, 2.24], [6.14, 3.08, 9.32], [7.09, 7.8, 5.78], [10.03, 1.88, 7.85], [9.62, 8.47, 5.34], [6.41, 3.56, 6.99], [8.49, 4.19, 7.99], [6.1, 7.48, 3.46], [0.89, 6.75, 6.39], [7.82, 0.09, 6.02], [3.96, 7.0, 1.79], [3.65, 8.43, 4.09], [4.98, 1.67, 1.4], [6.85, 1.4, 3.82], [3.3, 2.77, 0.1], [0.21, 3.43, 2.17], [3.27, 9.64, 1.86], [2.18, 2.98, 6.32], [4.04, 3.59, 8.09], [9.95, 5.0, 0.2], [8.78, 1.09, 1.49], [2.19, 5.14, 7.42], [0.58, 2.4, 4.34], [8.67, 2.82, 9.9], [4.9, 5.27, 9.98], [5.55, 9.76, 5.02], [4.5, 7.48, 9.03], [4.07, 5.85, 3.91], [1.73, 5.74, 2.11], [2.57, 3.81, 4.02], [3.34, 7.01, 6.21], [9.03, 6.07, 4.57], [1.23, 3.63, 8.76], [6.38, 7.49, 0.62], [2.45, 8.19, 0.15], [2.39, 1.9, 2.25], [6.8, 8.54, 8.31], [4.05, 9.94, 9.37], [0.94, 9.81, 9.0], [6.47, 5.45, 4.95], [6.14, 5.88, 7.85]]}}, "density": {"method": "The volume that VASP's r²SCAN gave after the learned potential's quench.", "known_error": "Against 31 measured amorphous metals it was 3% high on average, and its root-mean-square error in a change was 9%.", "g_per_cm3": 7.3}}